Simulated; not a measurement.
{"formula": "Ag2ScAlTe4", "space_group": "I-4", "property": "infrared spectrum", "method": {"name": "r²SCAN+rVV10, from the harmonic vibrations at Γ and the Born charges, with the response to a field in r²SCAN", "program": "dft", "known_error": "In our tests of r²SCAN on 200 measured infrared and Raman lines of 41 crystals, half of the frequencies were within 1.6% and nine in ten within 7%, soft ones worst, but no intensity was compared with a measurement."}, "notes": ["By symmetry, the optical modes are 3A, seen in Raman spectra alone; and 6B + 6E, seen in both Raman and infrared spectra.", "Only a few kinds of bond are examined in naming a mode's motion, so it may also stretch others.", "The lines are at their harmonic, transverse frequencies. Stability away from Γ wasn't calculated. Intensities are areas, averaged over directions and for a mole of the formula as it's written. A relative one has the largest as 100, and is null where symmetry forbids the line. Brackets give the direction of the field that is absorbed. Only the main shares of the kinetic energy are given.", "The values leave out spin–orbit coupling.", "The remaining notes are on the crystal's structure and ground state.", "r²SCAN+rVV10 puts Cu's and Ag's filled d levels too high, so such a compound's gap is typically 0.6 to 1.1 eV too narrow, and can close."], "structure": {"cell": {"a": 6.351, "c": 12.629}, "sites": [["Ag", "2a", 0, 0, 0], ["Ag", "2c", 0, 0.5, 0.25], ["Sc", "2b", 0, 0, 0.5], ["Al", "2d", 0, 0.5, 0.75], ["Te", "8g", 0.2386, 0.2623, 0.63]], "relaxed_in": "r²SCAN+rVV10", "starting_structure": "a calculated one from the Alexandria database"}, "values": {"infrared_active_lines": 12, "strongest_line_cm-1": 298, "its_intensity_km_per_mol": 531, "total_intensity_km_per_mol": 1669, "highest_polar_longitudinal_frequency_cm-1": 316, "lines": [{"frequency_cm-1": 26, "symmetry": "E (⊥ c)", "relative_intensity": 0, "raman_active": true, "kinetic_energy": "Ag 52%, Te 45%"}, {"frequency_cm-1": 46, "symmetry": "B (∥ c)", "relative_intensity": 0, "raman_active": true, "kinetic_energy": "Ag 47%, Te 43%"}, {"frequency_cm-1": 51, "symmetry": "B (∥ c)", "relative_intensity": 0, "raman_active": true, "kinetic_energy": "Ag 47%, Te 44%"}, {"frequency_cm-1": 60, "symmetry": "E (⊥ c)", "relative_intensity": 0, "raman_active": true, "kinetic_energy": "Te 62%, Ag 23%"}, {"frequency_cm-1": 111, "symmetry": "E (⊥ c)", "relative_intensity": 7, "raman_active": true, "kinetic_energy": "Ag 59%, Te 38%", "motion": "stretches Ag–Te"}, {"frequency_cm-1": 116, "symmetry": "A", "relative_intensity": null, "raman_active": true, "kinetic_energy": "Te 100%", "motion": "stretches Ag–Te"}, {"frequency_cm-1": 121, "symmetry": "B (∥ c)", "relative_intensity": 3, "raman_active": true, "kinetic_energy": "Te 60%, Ag 37%", "motion": "stretches Ag–Te"}, {"frequency_cm-1": 125, "symmetry": "A", "relative_intensity": null, "raman_active": true, "kinetic_energy": "Te 100%"}, {"frequency_cm-1": 131, "symmetry": "E (⊥ c)", "relative_intensity": 6, "raman_active": true, "kinetic_energy": "Te 60%, Ag 40%", "motion": "stretches Ag–Te"}, {"frequency_cm-1": 131, "symmetry": "B (∥ c)", "relative_intensity": 5, "raman_active": true, "kinetic_energy": "Te 56%, Ag 42%", "motion": "stretches Ag–Te"}, {"frequency_cm-1": 147, "symmetry": "A", "relative_intensity": null, "raman_active": true, "kinetic_energy": "Te 100%"}, {"frequency_cm-1": 237, "symmetry": "E (⊥ c)", "relative_intensity": 78, "raman_active": true, "kinetic_energy": "Sc 78%, Te 21%"}, {"frequency_cm-1": 245, "symmetry": "B (∥ c)", "relative_intensity": 70, "raman_active": true, "kinetic_energy": "Sc 76%, Te 22%"}, {"frequency_cm-1": 298, "symmetry": "E (⊥ c)", "relative_intensity": 100, "raman_active": true, "kinetic_energy": "Al 88%", "motion": "stretches Al–Te"}, {"frequency_cm-1": 303, "symmetry": "B (∥ c)", "relative_intensity": 44, "raman_active": true, "kinetic_energy": "Al 86%", "motion": "stretches Al–Te"}]}, "ground_state": {"method": "r²SCAN+rVV10", "program": "dft", "energy_above_hull_meV_per_atom": 100, "magnetic_order": "none"}, "notes_on_the_results": {"notes": ["The Born charges, as means over directions and each element's atoms, are 1.04 for Ag, 2.74 for Sc, 2.63 for Al and −1.86 for Te. A line's dipole needn't follow from the mean Born charges, since their principal values run from −2.83 to −1.15 for Te."]}, "run_times": {"this_property": ["r²SCAN+rVV10 finite-difference Γ-point phonons with their ground state (8 atoms, 75 k-points): 91 s on 16 vCPUs (Intel Xeon).", "r²SCAN DFPT permittivity and Born charges with their ground state (8 atoms, 75 k-points, further k-points of its own for the field's response): 23 s on 16 vCPUs (Intel Xeon).", "Together these used 30 vCPU-minutes."]}}